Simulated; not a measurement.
{"material": "amorphous H₄₀N₃₀B₂₀Si₁₀ at 2.261 g/cm³", "nominal_atomic_percent": {"B": 20.0, "H": 40.0, "N": 30.0, "Si": 10.0}, "how_its_cells_were_made": "Learned potentials (NEPs) cooled 6 melts of about 140 atoms (starting temperature 3600 to 3900 K) at 7.8 to 33 K/ps, at the stated density. Of several coolings of each, the amorphous one of lowest energy was annealed by the learned potential PET-MAD. The amorphous ones were 6 from the NEP fitted to PBEsol. VASP, in r²SCAN+rVV10 without spin, then relaxed each glass's atoms at 0 K. Springs hindered gas molecules from forming while it was hot. The density is an input. So fast a quench leaves far more dangling bonds than a real film has, and the composition may really crystallise or unmix.", "cell": "Number 3 of 6. One cell's values scatter about the glass's.", "atoms_in_the_cell": {"B": 28, "H": 56, "N": 42, "Si": 14}, "structure": {"method": "A learned potential's quench, last relaxed in r²SCAN+rVV10 by our DFT code.", "cubic_cell_side_angstrom": 9.948, "positions_angstrom": {"B": [[3.92, 5.13, 9.22], [2.2, 3.25, 1.06], [9.92, 2.57, 2.16], [9.65, 3.21, 0.15], [2.18, 1.54, 2.89], [0.77, 9.45, 3.29], [6.02, 1.09, 8.67], [3.81, 4.3, 6.96], [9.87, 7.78, 4.82], [2.17, 8.86, 8.91], [5.12, 1.18, 6.14], [4.89, 7.01, 0.49], [6.02, 7.24, 6.93], [9.58, 8.86, 9.27], [7.34, 7.37, 4.73], [0.45, 2.0, 7.05], [7.07, 5.14, 1.84], [1.46, 3.97, 3.37], [2.27, 7.9, 4.77], [8.98, 6.6, 2.81], [0.35, 2.23, 4.56], [0.84, 6.17, 6.04], [4.59, 8.85, 8.35], [4.12, 2.38, 3.1], [8.3, 1.06, 9.84], [6.32, 5.75, 8.81], [8.27, 9.19, 3.74], [6.8, 0.6, 2.18]], "H": [[7.57, 1.4, 5.01], [2.06, 3.99, 6.07], [3.11, 5.28, 0.1], [9.23, 0.82, 2.9], [0.68, 8.62, 6.56], [3.77, 7.68, 2.16], [6.33, 5.98, 7.56], [7.29, 6.32, 9.24], [9.2, 5.56, 3.31], [9.09, 1.74, 2.06], [6.47, 9.91, 7.03], [8.25, 5.12, 4.74], [4.67, 0.18, 0.06], [5.86, 0.67, 1.46], [9.65, 5.28, 7.57], [4.49, 9.73, 2.48], [0.25, 3.2, 7.33], [7.0, 3.07, 4.05], [4.25, 3.97, 9.24], [4.24, 3.41, 3.64], [2.47, 9.55, 2.01], [4.45, 4.33, 1.6], [1.28, 1.66, 7.91], [5.92, 5.38, 1.64], [9.32, 3.6, 2.25], [3.58, 1.65, 1.21], [3.38, 2.53, 8.85], [0.56, 4.58, 3.82], [7.15, 3.92, 8.07], [6.35, 0.04, 4.8], [1.06, 7.16, 2.62], [9.17, 2.59, 4.59], [2.16, 5.09, 7.95], [8.63, 3.74, 6.73], [5.16, 1.89, 2.85], [5.88, 4.87, 5.17], [8.98, 0.66, 7.97], [0.98, 5.04, 5.69], [1.74, 6.39, 9.94], [9.06, 5.14, 9.49], [9.34, 9.52, 6.14], [7.74, 9.46, 4.8], [3.71, 4.91, 4.48], [0.22, 7.73, 1.35], [5.76, 2.2, 8.96], [5.67, 3.83, 8.71], [7.13, 4.69, 2.94], [8.13, 6.72, 0.86], [0.13, 6.5, 4.99], [7.24, 1.62, 2.61], [0.8, 7.32, 8.56], [2.39, 3.97, 4.07], [5.16, 2.35, 5.74], [5.97, 2.79, 0.98], [2.6, 3.51, 9.94], [4.97, 4.15, 7.02]], "N": [[3.84, 5.69, 3.84], [4.79, 6.89, 6.23], [3.19, 1.34, 4.02], [5.92, 8.04, 0.7], [5.84, 8.31, 7.96], [0.31, 6.9, 1.94], [3.3, 8.25, 8.23], [8.43, 8.16, 8.74], [2.99, 3.57, 6.11], [1.08, 1.84, 5.67], [3.63, 0.95, 6.73], [5.39, 0.18, 5.05], [0.83, 2.49, 0.79], [6.18, 7.32, 3.85], [3.54, 8.31, 4.26], [9.81, 4.64, 0.0], [7.34, 9.32, 2.56], [6.59, 4.26, 8.88], [8.41, 2.53, 9.92], [6.3, 0.97, 7.15], [8.64, 7.64, 3.98], [7.67, 3.46, 6.52], [3.1, 2.26, 1.86], [4.72, 0.27, 8.99], [9.48, 0.04, 3.5], [1.94, 4.54, 1.93], [3.83, 6.92, 1.49], [1.1, 8.3, 4.08], [1.02, 2.44, 3.24], [9.87, 6.21, 7.25], [7.31, 7.32, 6.17], [7.13, 0.42, 9.43], [9.48, 0.15, 0.07], [1.64, 0.17, 2.22], [0.9, 8.25, 8.99], [3.14, 5.34, 7.82], [2.07, 7.07, 5.95], [9.13, 1.14, 7.1], [9.68, 8.53, 6.17], [5.02, 6.09, 9.4], [2.26, 0.25, 9.46], [7.83, 6.54, 1.82]], "Si": [[4.21, 9.84, 3.93], [6.87, 8.67, 9.29], [7.71, 1.75, 6.41], [6.65, 7.82, 2.23], [2.77, 1.92, 5.64], [3.6, 5.34, 2.19], [3.3, 1.17, 8.39], [3.32, 6.94, 7.08], [1.03, 0.77, 0.56], [8.7, 7.44, 7.18], [7.16, 4.18, 5.0], [7.1, 3.62, 0.54], [0.98, 5.57, 0.9], [4.65, 7.01, 4.53]]}}, "density": {"method": "It's an input.", "g_per_cm3": 2.26}, "pressure": {"method": "The static pressure at that density, in r²SCAN+rVV10 by our DFT code.", "known_error": "It was within 1.5 GPa of VASP's in 19 films. It depends on the quench, and isn't a prediction of a deposited film's stress.", "gpa": 10.0}, "thermal_conductivity": {"method": "Calculated by the harmonic theory of Allen and Feldman, in r²SCAN+rVV10 without spin, by our plane-wave PAW DFT code. That relaxed the cell's atoms again at its volume, to 0.003 eV/Å, and found its force constants by perturbation theory, at 500 eV and the k-point (¼, ¼, ¼). They were interpolated to 4×4×4 wavevectors, with the long-ranged forces of the Born charges. A mode's diffusivity sums its couplings to the others by the heat flux, and we gave that sum's delta function a Gaussian's standard deviation of 2.1 meV, which is four spacings of the lower half of the modes. The modes have Bose–Einstein statistics, and the structure is frozen at every temperature. Anharmonicity, the long free paths of sound waves, any electrons' heat and a film's interfaces are left out.", "known_error": "It failed its check, and can read far too low. For 17 films of silicon nitride, silicon and carbon at room temperature, it gave a median 0.7 of the measured value, and 0.4 to 1.0 for eight in ten. It told them apart no better than one constant does. Hydrogenated silicon came out at a third of the measured value, and a bulk diamond-like carbon at under a tenth. Three carbon films read 0.8 to 1.5 at room temperature, and 0.4 to 0.9 at 100 K.", "cautions": ["Some of these results are doubtful; see the notes after them."], "at_300_k_w_per_m_k": 0.998, "along_x_y_and_z_at_300_k_w_per_m_k": [1.25, 0.817, 0.931], "by_temperature_w_per_m_k": {"100 K": 0.382, "150 K": 0.59, "200 K": 0.756, "250 K": 0.889, "300 K": 0.998, "400 K": 1.16, "500 K": 1.26, "600 K": 1.34}, "notes_on_the_results": {"cautions": ["In this cell, halving or doubling the Gaussian changes the value at 100 K by 12%."]}}, "dielectric_response": {"method": "Perturbation theory in r²SCAN+rVV10 by our DFT code, on a shifted 2×2×2 mesh, with the ions' part from the harmonic modes at Γ. One soft mode can dominate that part in a cell.", "known_error": "These weren't checked against measurements, and defect levels in a quenched cell's gap can inflate them. In 16 cells the electronic constant was a median 7% above that of a method in VASP, and the static one 11%.", "electronic_dielectric_constant": 3.88, "static_dielectric_constant": 6.57, "mean_born_charges_e": {"B": 1.64, "H": -0.08, "N": -2.01, "Si": 3.05}}, "run_times": ["r²SCAN+rVV10 relaxation, perturbation theory with a field and Allen–Feldman sums in our DFT code (140 atoms): 569 s on 16 vCPUs (AMD EPYC)."]}